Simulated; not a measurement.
{"formula": "Cs3LaAc2O6", "space_group": "C2/m", "property": "electric field gradients and quadrupole couplings", "method": {"name": "r²SCAN", "program": "dft", "known_error": "In our tests on 74 crystals, 83 quadrupole couplings of various elements lay typically 10% from the measured ones, and within 25% four times in five, though small ones can be far off."}, "notes": ["The gradients are for atoms at rest. Vzz is the tensor's principal value of largest size. A coupling is the size of eQVzz/h, for the isotope's tabulated quadrupole moment Q (Stone, IAEA, INDC(NDS)-0833, 2021). A site's number counts its element's sites in the structure's order.", "We haven't compared a gradient at Ac with measurement, so the known error doesn't cover it.", "The values leave out spin–orbit coupling.", "The remaining notes are on the crystal's structure and ground state.", "The gap in r²SCAN is typically 20 to 30% too narrow, by our tests.", "With spin–orbit coupling a gap in r²SCAN is usually too narrow, so it needn't be nearer the real one than the gap without."], "structure": {"cell": {"a": 6.681, "b": 11.571, "c": 7.281, "beta": 107.8}, "sites": [["Cs", "2a", 0, 0, 0], ["Cs", "4g", 0, 0.3347, 0], ["La", "2d", 0, 0.5, 0.5], ["Ac", "4h", 0, 0.1667, 0.5], ["O", "4i", 0.2324, 0, 0.6739], ["O", "8j", 0.2206, 0.3372, 0.6736]], "relaxed_in": "r²SCAN", "starting_structure": "a calculated one from the Alexandria database"}, "values": {"sites": {"Cs1": {"Vzz_1e21_V_per_m2": -17.6, "asymmetry": 0.03, "isotope": "133Cs", "quadrupole_coupling_size_MHz": 1.46, "highest_NQR_line_MHz": 0.312}, "Cs2": {"Vzz_1e21_V_per_m2": -17.4, "asymmetry": 0.02, "isotope": "133Cs", "quadrupole_coupling_size_MHz": 1.44, "highest_NQR_line_MHz": 0.309}, "La": {"Vzz_1e21_V_per_m2": 18.3, "asymmetry": 0.01, "Vzz_axis": "at 61° to its shortest bond (to O)", "isotope": "139La", "quadrupole_coupling_size_MHz": 90.9, "highest_NQR_line_MHz": 19.5}, "Ac": {"Vzz_1e21_V_per_m2": 49.4, "asymmetry": 0.0}, "O1": {"Vzz_1e21_V_per_m2": 0.91, "asymmetry": 0.24, "isotope": "17O", "quadrupole_coupling_size_MHz": 0.563, "highest_NQR_line_MHz": 0.167}, "O2": {"Vzz_1e21_V_per_m2": 0.95, "asymmetry": 0.23, "isotope": "17O", "quadrupole_coupling_size_MHz": 0.589, "highest_NQR_line_MHz": 0.175}}}, "ground_state": {"method": "r²SCAN", "program": "dft", "energy_above_hull_meV_per_atom": 6, "magnetic_order": "none"}, "run_times": {"this_property": ["r²SCAN single point with electric field gradients (12 atoms, 180 k-points): 48 s on 4 vCPUs (Intel Xeon)."]}}